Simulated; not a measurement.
{"formula": "TiSiTe", "space_group": "P4/nmm", "property": "electric field gradients and quadrupole couplings", "method": {"name": "r²SCAN+rVV10", "program": "dft", "known_error": "In our tests on 74 crystals, 83 quadrupole couplings of various elements lay typically 10% from the measured ones, and within 25% four times in five, though small ones can be far off."}, "notes": ["The gradients are for atoms at rest. Vzz is the tensor's principal value of largest size. A coupling is the size of eQVzz/h, for the isotope's tabulated quadrupole moment Q (Stone, IAEA, INDC(NDS)-0833, 2021).", "Spin–orbit coupling is left out, which can move the gradients at and beside Te. In our tests it moved some heavy elements' by next to nothing, and Bi's in Bi₂Se₃ by over half."], "caution": "Some of these results are doubtful; see the notes after them.", "structure": {"origin_choice": 2, "cell": {"a": 3.541, "c": 9.628}, "sites": [["Ti", "2c", 0.25, 0.25, 0.2068], ["Si", "2a", 0.75, 0.25, 0], ["Te", "2c", 0.25, 0.25, 0.6593]], "relaxed_in": "r²SCAN+rVV10", "starting_structure": "a calculated one from the Alexandria database"}, "values": {"sites": {"Ti": {"Vzz_1e21_V_per_m2": 0.15, "asymmetry": 0.0, "Vzz_axis": "along c", "isotope": "49Ti", "quadrupole_coupling_size_MHz": 0.894, "highest_NQR_line_MHz": 0.192}, "Si": {"Vzz_1e21_V_per_m2": -4.7, "asymmetry": 0.0}, "Te": {"Vzz_1e21_V_per_m2": -4.08, "asymmetry": 0.0}}}, "ground_state": {"method": "r²SCAN+rVV10", "program": "dft", "energy_above_hull_meV_per_atom": 7, "magnetic_order": "none"}, "notes_on_the_results": {"notes": ["At Si and Te, a coarser mesh of k-points may change the gradient by up to a quarter, or by 0.04 × 10²¹ V/m² where it is small."]}, "run_times": {"this_property": ["r²SCAN+rVV10 single point with electric field gradients (6 atoms, 3,072 k-points): 8 s on 16 vCPUs (AMD EPYC).", "r²SCAN+rVV10 single point with electric field gradients (6 atoms, 1,568 k-points): 18 s on 4 vCPUs (AMD EPYC).", "Together these used 3.3 vCPU-minutes."]}}